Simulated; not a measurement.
{"material": "amorphous SiO₂/largely crystalline HfO₂ with an oxide layer of 50% In and 50% Sc", "family": "dipole layers between amorphous silica and largely crystalline hafnia", "design": {"dopant": "In", "codopant": "Sc", "share": 50}, "added_cations_1e14_per_cm2": {"In": 3.63, "Sc": 3.63}, "method": "Learned potentials made this structure. NEP89 quenched the two films, and PET-MAD relaxed them, and then, with every mass set to 25 u, melted the middle of the stack at 5000 K, held it at 3200 K for 4.5 ps, cooled it to 1400 K in 9 ps and then to 100 K, and relaxed it. r²SCAN at 500 eV (PAW, Γ point, dipole correction) then relaxed it for up to 12 steps, towards 0.12 eV/Å. Atoms tagged 0 stayed where the potentials put them, and those tagged 2 moved as one body. The undoped stacks' and crystalline oxides' values were calculated beforehand in the DFT code, with the same PAW files. A threshold shift is the vacuum step of a blank, which is the same stack with a layer of HfO₂, less this stack's.", "check_against_measurements": "This method missed its check: for six elements, differences between mean shifts were 0.32 V off, where 0.25 was allowed and predicting no change gives 0.44. That supports a large change's direction, and not its size. The other quantities are unchecked. No measured shift was compared for In. Measured with Sc alone, in other stacks: −0.05 V for a whole film of its oxide, with fixed charge taken out (Adachi et al., ECS Transactions 11(4), 157, 2007).", "limits": "There is no silicon channel, gate metal or fixed charge, and the layer was put at the interface by hand. The potentials have no explicit long-range electrostatics. PET-MAD's energies favour large dipoles more than r²SCAN's do, so it probably exaggerates differences between layers. The slab's free faces can set its gap. The melt's height is fixed by an assumed volume for each oxide, which the added thickness mostly repeats.", "note": "This is one small glass. Its step scatters from glass to glass by 0.6 to 1.2 V, depending on the layer, so only the mean of many is a prediction. A state's shares are as the DFT code divides it among the atoms, and another division would give other shares.", "zero_of_the_shifts": "The blank only adds HfO₂ to HfO₂, which should shift nothing, yet its vacuum step lies 0.26 ± 0.05 V from that of the stack with no layer, for an unknown cause. So the zero of these shifts is unsure by about that much, and those from the blank were mostly more negative than the measured ones. This layer's mean shift is negative from the blank and positive from the stack with no layer, so the calculation doesn't show which way it moves a threshold.", "threshold_shift_of_all_cells_V": {"mean": -0.08, "standard_error": 0.066, "cells": 127, "mean_from_the_stack_with_no_layer": 0.192}, "r2SCAN": {"vacuum_step_hafnia_less_silica_eV": -1.961, "slab_gap_eV": 3.521, "highest_filled_state_shares": {"Si": 0.0, "O": 0.94, "Hf": 0.04, "Sc": 0.02, "In": 0.0}, "lowest_empty_state_shares": {"Si": 0.03, "O": 0.52, "Hf": 0.08, "Sc": 0.01, "In": 0.36}, "threshold_shift_V": 0.109, "largest_force_left_eV_per_angstrom": 0.08, "dopants": {"In": {"effective_coordination_number": 4.14, "oxygen_bond_angstrom": 2.051, "share_of_its_oxygens_on_Si": 0.46, "share_of_its_oxygens_on_Hf": 0.46}, "Sc": {"effective_coordination_number": 5.58, "oxygen_bond_angstrom": 2.089, "share_of_its_oxygens_on_Si": 0.14, "share_of_its_oxygens_on_Hf": 1.0}}, "Si_O_Si_bridges": 43, "oxygens_on_one_Si": 10, "O_O_bonds": 0}, "structure_from_the_learned_potentials": {"cell_angstrom": [10.5, 10.5, 29.0], "elements": "Si Si Si O O O O O Si O O O O O O O O O Si O Si O O O Si O O O O O Si O Si O O Si Si O Si Si Si O O O Si O O O Si O O Si O Si Si O O O O O O O O Si O O O Si Si O Si Si Hf O O Hf Hf O Hf O O O O O O Hf O Hf O Hf Hf O O Hf Hf O O O O Hf O O Hf O O O O Hf Hf Hf O Hf O O O O O Hf O O O O O Hf O Hf Hf O Hf O O O Hf O Hf O O O O O Hf O O O Sc O In O Sc O O O In Sc O In O O O Sc O In O O", "tags": "10100011001001011011010010101011010110001111011001101101000110010101100012212221222112122222121212221112112111221111212111212122111122222121112111111111111111111111", "positions_angstrom": [[5.241, 9.517, 10.646], [5.356, 6.507, 5.975], [5.592, 1.507, 9.282], [4.18, 5.397, 5.814], [1.628, 4.806, 5.742], [1.114, 8.47, 7.909], [5.134, 2.177, 10.697], [6.088, 6.518, 12.127], [8.049, 5.33, 6.187], [6.78, 2.412, 8.64], [1.802, 10.469, 12.299], [6.089, 2.103, 6.123], [2.906, 4.525, 8.038], [5.244, 4.13, 12.387], [0.042, 10.028, 6.11], [9.392, 4.352, 12.242], [5.205, 7.683, 17.695], [6.75, 5.894, 5.382], [3.149, 5.542, 9.267], [7.346, 5.393, 16.179], [1.043, 8.726, 6.317], [5.446, 8.074, 9.904], [2.514, 9.02, 5.758], [9.442, 9.755, 8.443], [0.352, 1.702, 9.724], [4.476, 9.098, 7.661], [3.65, 9.856, 10.487], [7.927, 3.803, 6.695], [3.171, 9.79, 16.634], [8.487, 1.21, 6.892], [8.876, 3.856, 10.796], [1.2, 7.387, 12.029], [0.017, 8.71, 9.067], [3.466, 6.035, 12.456], [3.513, 2.834, 6.101], [0.267, 0.54, 12.566], [10.11, 4.99, 13.531], [0.571, 7.324, 5.656], [4.574, 1.642, 6.474], [4.758, 7.742, 8.495], [6.011, 2.784, 11.932], [10.169, 1.009, 11.093], [6.101, 0.044, 9.727], [5.866, 1.943, 13.351], [0.358, 5.767, 6.095], [10.047, 3.103, 9.907], [1.925, 1.337, 10.024], [5.62, 6.753, 7.558], [9.351, 6.058, 8.621], [1.221, 4.965, 13.02], [8.667, 5.094, 9.76], [4.083, 9.208, 6.08], [4.518, 5.308, 10.152], [1.86, 5.98, 11.884], [9.804, 0.37, 7.314], [9.74, 7.376, 9.482], [4.896, 7.964, 5.356], [0.142, 5.61, 7.716], [4.504, 1.344, 8.079], [10.187, 4.032, 14.877], [1.947, 5.406, 10.368], [0.369, 1.413, 8.019], [4.37, 0.25, 5.656], [4.911, 5.546, 11.713], [9.456, 5.36, 5.36], [0.977, 9.356, 10.178], [3.315, 7.041, 8.661], [2.149, 10.349, 10.721], [5.122, 1.908, 14.819], [8.207, 6.273, 7.507], [3.06, 4.377, 6.415], [7.349, 2.369, 7.104], [8.158, 3.577, 19.608], [9.982, 5.243, 23.588], [6.485, 8.05, 23.643], [8.344, 9.107, 16.456], [1.235, 9.201, 23.212], [9.984, 10.493, 23.589], [8.232, 3.951, 23.217], [4.622, 7.693, 14.863], [1.234, 7.731, 21.822], [1.232, 5.207, 21.63], [2.982, 5.244, 23.584], [6.176, 4.17, 19.288], [2.658, 4.515, 15.371], [2.984, 1.368, 22.114], [10.141, 6.71, 20.109], [8.236, 9.2, 23.217], [6.48, 2.801, 23.644], [6.483, 1.364, 22.119], [1.233, 3.951, 23.212], [8.231, 2.48, 21.83], [4.421, 2.13, 18.094], [2.984, 6.618, 22.114], [4.199, 4.64, 19.635], [4.742, 10.457, 21.631], [6.266, 6.731, 19.959], [2.984, 8.054, 23.639], [4.739, 5.208, 21.632], [4.734, 3.951, 23.214], [4.484, 5.129, 17.687], [3.242, 9.282, 19.71], [1.071, 9.065, 19.782], [8.234, 7.73, 21.828], [1.276, 0.055, 18.423], [3.105, 6.298, 20.008], [8.233, 5.204, 21.634], [1.453, 2.867, 14.988], [6.456, 5.897, 17.797], [6.401, 1.726, 17.591], [4.736, 7.732, 21.826], [9.981, 1.365, 22.116], [6.968, 9.141, 19.885], [7.854, 0.237, 17.462], [1.502, 2.416, 16.945], [8.127, 2.959, 17.675], [8.233, 10.455, 21.634], [5.031, 9.13, 16.277], [6.483, 5.241, 23.591], [2.674, 1.543, 19.994], [5.276, 10.179, 18.18], [9.526, 6.42, 13.931], [1.232, 10.457, 21.63], [1.016, 2.291, 19.039], [9.987, 8.053, 23.64], [3.372, 0.38, 18.452], [4.737, 9.201, 23.214], [1.231, 2.48, 21.823], [1.027, 5.621, 19.075], [3.496, 2.122, 14.881], [6.932, 8.837, 15.136], [10.139, 9.041, 15.784], [6.485, 6.615, 22.118], [4.734, 2.482, 21.824], [9.983, 6.616, 22.115], [6.484, 10.491, 23.593], [2.985, 10.494, 23.582], [9.63, 9.127, 19.352], [2.982, 2.804, 23.638], [1.749, 7.684, 14.906], [5.17, 8.486, 19.587], [2.399, 3.952, 18.996], [9.984, 2.803, 23.641], [8.279, 5.406, 18.686], [8.291, 0.12, 19.534], [7.852, 7.661, 17.625], [3.148, 6.295, 14.621], [10.29, 3.876, 19.45], [9.079, 4.669, 16.723], [6.932, 1.693, 19.692], [1.442, 7.662, 18.434], [5.698, 9.541, 12.166], [1.422, 8.667, 16.659], [3.739, 3.508, 16.774], [5.583, 0.582, 15.691], [0.142, 8.137, 13.656], [0.559, 1.711, 13.669], [5.651, 3.004, 15.954], [9.803, 9.882, 13.117], [8.341, 7.483, 19.55], [9.873, 1.426, 19.987], [6.143, 8.039, 13.411], [0.299, 5.478, 17.307], [7.499, 3.065, 11.287]]}, "structure_after_r2SCAN": {"cell_angstrom": [10.5, 10.5, 29.0], "elements": "Si Si Si O O O O O Si O O O O O O O O O Si O Si O O O Si O O O O O Si O Si O O Si Si O Si Si Si O O O Si O O O Si O O Si O Si Si O O O O O O O O Si O O O Si Si O Si Si Hf O O Hf Hf O Hf O O O O O O Hf O Hf O Hf Hf O O Hf Hf O O O O Hf O O Hf O O O O Hf Hf Hf O Hf O O O O O Hf O O O O O Hf O Hf Hf O Hf O O O Hf O Hf O O O O O Hf O O O Sc O In O Sc O O O In Sc O In O O O Sc O In O O", "tags": "10100011001001011011010010101011010110001111011001101101000110010101100012212221222112122222121212221112112111221111212111212122111122222121112111111111111111111111", "positions_angstrom": [[5.256, 9.515, 10.642], [5.356, 6.507, 5.975], [5.602, 1.496, 9.26], [4.18, 5.397, 5.814], [1.628, 4.806, 5.742], [1.114, 8.47, 7.909], [5.168, 2.221, 10.644], [6.339, 6.49, 11.948], [8.049, 5.33, 6.187], [6.78, 2.412, 8.64], [1.781, 10.436, 12.281], [6.089, 2.103, 6.123], [2.906, 4.525, 8.038], [5.409, 4.159, 12.294], [0.042, 10.028, 6.11], [9.482, 4.424, 12.187], [5.574, 7.866, 17.465], [6.75, 5.894, 5.382], [3.238, 5.526, 9.237], [7.678, 5.596, 15.877], [1.043, 8.726, 6.317], [5.44, 8.072, 9.901], [2.514, 9.02, 5.758], [9.442, 9.755, 8.443], [0.407, 1.728, 9.693], [4.476, 9.098, 7.661], [3.666, 9.862, 10.498], [7.927, 3.803, 6.695], [3.627, 9.993, 16.34], [8.487, 1.21, 6.892], [8.988, 3.88, 10.754], [1.406, 7.404, 11.875], [0.017, 8.71, 9.067], [3.678, 6.086, 12.332], [3.513, 2.834, 6.101], [0.267, 0.599, 12.512], [10.295, 5.086, 13.4], [0.571, 7.324, 5.656], [4.574, 1.642, 6.474], [4.758, 7.742, 8.495], [6.151, 2.814, 11.798], [10.178, 1.037, 11.032], [6.113, 0.041, 9.718], [6.117, 1.931, 13.162], [0.358, 5.767, 6.095], [10.2, 3.173, 9.894], [1.965, 1.337, 10.023], [5.62, 6.753, 7.558], [9.351, 6.058, 8.621], [1.396, 4.958, 12.896], [8.681, 5.087, 9.729], [4.083, 9.208, 6.08], [4.659, 5.3, 10.039], [2.065, 5.992, 11.809], [9.804, 0.37, 7.314], [9.742, 7.376, 9.485], [4.896, 7.964, 5.356], [0.142, 5.61, 7.716], [4.504, 1.344, 8.079], [10.412, 4.125, 14.729], [2.078, 5.332, 10.345], [0.369, 1.413, 8.019], [4.37, 0.25, 5.656], [5.105, 5.566, 11.582], [9.456, 5.36, 5.36], [0.975, 9.377, 10.162], [3.315, 7.041, 8.661], [2.163, 10.342, 10.704], [5.403, 2.023, 14.616], [8.207, 6.273, 7.507], [3.06, 4.377, 6.415], [7.349, 2.369, 7.104], [8.586, 3.799, 19.288], [10.452, 5.44, 23.229], [6.955, 8.247, 23.284], [8.75, 9.359, 16.091], [1.705, 9.398, 22.853], [10.454, 10.69, 23.23], [8.702, 4.148, 22.858], [5.057, 7.74, 14.717], [1.704, 7.928, 21.463], [1.702, 5.404, 21.271], [3.452, 5.44, 23.225], [6.597, 4.382, 18.982], [2.931, 4.647, 15.13], [3.454, 1.565, 21.755], [10.632, 6.963, 19.745], [8.705, 9.397, 22.858], [6.95, 2.998, 23.285], [6.952, 1.561, 21.76], [1.703, 4.148, 22.853], [8.701, 2.677, 21.471], [4.826, 2.33, 17.821], [3.454, 6.814, 21.755], [4.613, 4.758, 19.3], [5.212, 10.654, 21.272], [6.76, 6.958, 19.638], [3.454, 8.25, 23.28], [5.209, 5.405, 21.273], [5.204, 4.148, 22.855], [4.892, 5.293, 17.364], [3.672, 9.463, 19.448], [1.517, 9.184, 19.46], [8.704, 7.927, 21.469], [1.741, 0.226, 18.123], [3.56, 6.435, 19.668], [8.702, 5.401, 21.275], [1.717, 3.01, 14.71], [6.827, 6.117, 17.501], [6.799, 1.941, 17.286], [5.206, 7.929, 21.467], [10.451, 1.562, 21.758], [7.448, 9.351, 19.556], [8.268, 0.467, 17.117], [1.774, 2.564, 16.637], [8.511, 3.178, 17.366], [8.703, 10.652, 21.275], [5.462, 9.275, 16.017], [6.953, 5.438, 23.232], [3.119, 1.778, 19.663], [5.716, 10.361, 17.918], [9.798, 6.549, 13.796], [1.702, 10.654, 21.271], [1.43, 2.476, 18.694], [10.456, 8.25, 23.281], [3.82, 0.55, 18.183], [5.207, 9.398, 22.856], [1.701, 2.677, 21.464], [1.465, 5.821, 18.677], [3.78, 2.235, 14.665], [7.296, 9.034, 14.827], [10.578, 9.245, 15.538], [6.955, 6.812, 21.759], [5.204, 2.679, 21.466], [10.453, 6.813, 21.757], [6.954, 10.688, 23.234], [3.455, 10.691, 23.224], [10.089, 9.342, 18.947], [3.451, 3.0, 23.279], [2.141, 7.86, 14.64], [5.631, 8.711, 19.318], [2.81, 4.138, 18.532], [10.454, 3.0, 23.282], [8.69, 5.638, 18.358], [8.749, 0.323, 19.171], [8.236, 7.912, 17.257], [3.525, 6.442, 14.504], [10.709, 4.093, 19.073], [9.433, 4.915, 16.451], [7.37, 1.897, 19.388], [1.963, 7.839, 18.091], [5.73, 9.503, 12.151], [1.874, 8.926, 16.361], [4.054, 3.681, 16.497], [5.95, 0.76, 15.513], [0.453, 8.269, 13.48], [0.656, 1.802, 13.538], [5.962, 3.185, 15.653], [9.813, 9.931, 13.072], [8.799, 7.705, 19.169], [10.309, 1.634, 19.644], [6.557, 8.007, 13.214], [0.683, 5.767, 16.948], [7.637, 3.048, 11.174]]}, "run_times": ["melt and quench of 2 cells with the learned potential PET-MAD, 64 runs (164 atoms): 2,557 to 7,213 s each on 4 vCPUs (AMD EPYC, Intel Xeon).", "r²SCAN relaxation, 128 runs (164 atoms): 101 to 719 s each on 16 vCPUs (AMD EPYC, Intel Xeon).", "HSE06 single point, 4 runs (164 atoms): 594 to 761 s each on 16 vCPUs (AMD EPYC, Intel Xeon)."]}